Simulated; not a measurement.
{"material": "amorphous Zr₀.₆Ti₀.₄O₂ on monolayer MoS₂", "family": "amorphous insulators on monolayer channels", "design": {"channel": "MoS2", "host": "Zr", "guest": "Ti", "share": 0.4, "nitrogen": 0}, "what": "one periodic stack of amorphous Zr₀.₆Ti₀.₄O₂ and monolayer MoS₂, with two interfaces", "formula": "Mo12Ti15Zr22H8O78S24", "method": "A stack is periodic, with one perfect trigonal prismatic sheet of 12 formula units between the two faces of a film of the insulator. The film was melted and quenched alone by the learned potential PET-MAD, with every mass set to 25 u, and four hydrogens on each face, which extra anions balance (two H₂O in an oxide). Restraints kept it within 21 Å, the anions apart, and each hydrogen on an anion near its face. That potential, with D3's dispersion, laid the sheet on the film and set the stack's height. Then r²SCAN+rVV10 relaxed its atoms for up to about eight steps at Γ, and r²SCAN at one other k-point lined up the sheet and the film's middle by the potentials at their atoms. The insulator's edges are medians over 6 cells of the glass alone, which PET-MAD quenched and r²SCAN relaxed. They are from PBE0 with 1/ε∞ of exact exchange, in one snapshot of PET-MAD's zero-point and 300 K vibrations. The sheet is cut from the 2H crystal, as r²SCAN+rVV10 relaxes that. Its edges are the free sheet's in HSE06, each moved as spin–orbit coupling moves r²SCAN's. The code is our DFT code, but for the crystal, the spin–orbit shifts and the glass's ε∞, which are VASP's.", "check_against_measurements": {"summary": "This method failed its check, against 20 barriers for holes by photoemission on MoS₂ and WS₂ of one or more layers. A change of insulator was 1.31 eV off (root mean square), where 0.5 was allowed and predicting no change gives 1.28. The values were 1.0 eV off, and the worst, one each of TiO₂ and ZnO, 2.5 eV. Three changes of channel on silica were 0.95 eV off, against 0.57. Six conduction edges by internal photoemission were from 0.4 eV too low to 1.4 eV too high. These figures are from before hydrogen was tethered to the anions in the melt. The channel's gap, which the barrier for electrons subtracts, is unchecked, as are the density, the permittivity and the bonds.", "properties": {}}, "caveats": ["The barriers rest on the dipoles of the film's faces, which the potential and the assumed amount of hydrogen set, and the standard errors leave that out. The potential feels no long-range field, and nothing keeps a film unpolarised. So a stack's barriers are for the film's middle, between faces whose own can differ by 2 eV. An insulator that is grown on a sheet may meet it quite differently, and its screening of the sheet's gap isn't included.", "A stack has a gap if r²SCAN gives it over 0.3 eV at its one k-point. The others are averaged in, and the mean is unsound if they are the majority.", "By our own rule, a cell is partly crystallised if its cations' strongest Bragg peak is over half a perfect crystal's. Glassy ones have 0.15 to 0.4 of it, and some lie between.", "The hybrid's gaps of these glasses can miss those of real films by about 2 eV either way. Silica's is 9.9 eV against a measured 8.9 (Afanas'ev and Stesmans, 2000).", "The quick quench leaves defects in some films, such as molecules of water, or silicon with under four anions."], "against_photoemission": "This very pair wasn't compared. In the check's ZrO₂ on monolayer MoS₂, the barrier for holes is 1.51 eV below one group's measured value. In the check's ZrO₂ on multilayer MoS₂, the barrier for holes is 0.23 eV above one group's measured value. Those two groups' measurements conflict by about 1.7 eV, once the calculated change with thickness is allowed for. This design may miss by another amount.", "this_stack": {"electron_barrier_ev": 1.353, "hole_barrier_ev": 1.552, "r2scan_gap_at_one_k_point_ev": 2.129}, "mean_of_all_stacks": {"electron_barrier_ev": 1.187, "hole_barrier_ev": 1.716, "percent_with_a_gap": 100.0}, "partly_crystallised": false, "strongest_bragg_peak_of_the_cations": 0.252, "closest_pair_across_without_hydrogen": {"atoms": "S–O", "angstrom": 2.81}, "hydrogens_on_no_anion": 0, "oxygens_with_two_or_more_hydrogens": 0, "quench_ps": 14.1, "structure_from_learned_potential": {"lattice_angstrom": [[11.0, 0.0, 0.0], [-5.5, 9.526, 0.0], [0.0, 0.0, 25.419]], "sites_fractional": [["Mo", 0.1594, 0.6612, 0.0486], ["S", 0.8245, 0.3259, 0.9893], ["S", 0.8262, 0.3284, 0.1107], ["Mo", 0.3263, 0.9955, 0.0485], ["S", 0.9926, 0.6614, 0.9878], ["S", 0.9935, 0.6623, 0.1099], ["Mo", 0.1609, 0.1619, 0.0494], ["S", 0.827, 0.8284, 0.9876], ["S", 0.8266, 0.8278, 0.11], ["Mo", 0.3281, 0.4946, 0.0491], ["S", 0.995, 0.1624, 0.9887], ["S", 0.9937, 0.1611, 0.1107], ["Mo", 0.4939, 0.8276, 0.0485], ["S", 0.1609, 0.4941, 0.9887], ["S", 0.1612, 0.4959, 0.1101], ["Mo", 0.4931, 0.3282, 0.049], ["S", 0.1595, 0.9955, 0.9877], ["S", 0.1599, 0.9946, 0.11], ["Mo", 0.6601, 0.6616, 0.0487], ["S", 0.3269, 0.3278, 0.988], ["S", 0.3275, 0.3288, 0.1104], ["Mo", 0.8273, 0.9947, 0.049], ["S", 0.4937, 0.6607, 0.9876], ["S", 0.4941, 0.6619, 0.1099], ["Mo", 0.6587, 0.1602, 0.0497], ["S", 0.3266, 0.8282, 0.9873], ["S", 0.3261, 0.8282, 0.109], ["Mo", 0.8262, 0.4949, 0.0492], ["S", 0.4939, 0.1621, 0.9879], ["S", 0.492, 0.1614, 0.1103], ["Mo", 0.9932, 0.8284, 0.0488], ["S", 0.6599, 0.4945, 0.9878], ["S", 0.6596, 0.4955, 0.1101], ["Mo", 0.9934, 0.3274, 0.0498], ["S", 0.6608, 0.9955, 0.9878], ["S", 0.66, 0.9938, 0.1103], ["O", 0.2905, 0.3896, 0.6981], ["O", 0.8982, 0.1422, 0.8752], ["Ti", 0.9935, 0.8387, 0.3499], ["O", 0.3113, 0.7383, 0.4462], ["O", 0.2944, 0.6759, 0.6523], ["Ti", 0.6571, 0.0472, 0.7943], ["O", 0.0984, 0.9551, 0.5668], ["Ti", 0.9599, 0.9964, 0.5328], ["O", 0.6178, 0.1398, 0.3152], ["O", 0.5019, 0.5222, 0.6205], ["Zr", 0.4306, 0.611, 0.6747], ["O", 0.7168, 0.2204, 0.8192], ["Zr", 0.6449, 0.2009, 0.3903], ["O", 0.7782, 0.8671, 0.54], ["O", 0.3032, 0.8556, 0.7424], ["O", 0.586, 0.2702, 0.6849], ["O", 0.0481, 0.3471, 0.7934], ["O", 0.0467, 0.6799, 0.4667], ["Ti", 0.6738, 0.0202, 0.4843], ["O", 0.3141, 0.1306, 0.7513], ["Zr", 0.3289, 0.9275, 0.4102], ["O", 0.2625, 0.9719, 0.4806], ["O", 0.9804, 0.895, 0.2842], ["O", 0.4308, 0.5413, 0.8126], ["O", 0.9665, 0.4404, 0.889], ["Ti", 0.7767, 0.7636, 0.4654], ["O", 0.4276, 0.5607, 0.4431], ["O", 0.5241, 0.9095, 0.8328], ["Zr", 0.317, 0.8282, 0.8204], ["Zr", 0.9421, 0.2829, 0.5701], ["Zr", 0.8754, 0.9749, 0.699], ["O", 0.0109, 0.1382, 0.584], ["Zr", 0.5271, 0.3538, 0.6193], ["O", 0.549, 0.5366, 0.7263], ["O", 0.1057, 0.3649, 0.5139], ["Zr", 0.3798, 0.3611, 0.7684], ["O", 0.7333, 0.6744, 0.8295], ["O", 0.794, 0.7904, 0.7433], ["Zr", 0.3891, 0.0485, 0.6918], ["Ti", 0.1659, 0.7087, 0.6946], ["Zr", 0.1437, 0.5758, 0.5004], ["O", 0.3098, 0.3115, 0.5742], ["O", 0.7787, 0.0581, 0.658], ["Ti", 0.4547, 0.7181, 0.4706], ["Zr", 0.1805, 0.223, 0.6375], ["Zr", 0.0455, 0.5231, 0.8202], ["O", 0.0366, 0.4519, 0.4305], ["O", 0.8499, 0.8402, 0.3924], ["O", 0.3912, 0.8654, 0.3465], ["O", 0.0291, 0.1792, 0.7239], ["O", 0.3396, 0.6045, 0.5286], ["Ti", 0.2215, 0.0625, 0.8129], ["O", 0.6593, 0.8503, 0.4456], ["Zr", 0.5401, 0.9447, 0.2954], ["Zr", 0.0267, 0.8295, 0.6326], ["O", 0.6544, 0.3888, 0.5559], ["Ti", 0.861, 0.5179, 0.6006], ["O", 0.7971, 0.3093, 0.618], ["O", 0.4349, 0.1527, 0.3891], ["O", 0.4634, 0.3383, 0.4773], ["O", 0.0329, 0.7743, 0.7167], ["O", 0.3459, 0.1792, 0.6479], ["Zr", 0.3217, 0.4015, 0.4993], ["Zr", 0.0252, 0.2556, 0.4302], ["O", 0.0886, 0.7341, 0.8227], ["O", 0.3059, 0.9931, 0.8518], ["O", 0.5376, 0.034, 0.4455], ["O", 0.0677, 0.3489, 0.6419], ["Zr", 0.4063, 0.8308, 0.5927], ["O", 0.5795, 0.0817, 0.735], ["O", 0.2095, 0.2808, 0.4401], ["O", 0.8363, 0.826, 0.642], ["Ti", 0.1192, 0.8424, 0.5121], ["O", 0.4852, 0.8922, 0.2224], ["O", 0.5398, 0.3486, 0.7942], ["O", 0.1631, 0.9264, 0.3771], ["Ti", 0.6405, 0.444, 0.4885], ["O", 0.9767, 0.1259, 0.366], ["O", 0.0711, 0.0195, 0.669], ["O", 0.2136, 0.7594, 0.5506], ["Ti", 0.8049, 0.982, 0.3798], ["Ti", 0.6972, 0.1626, 0.6626], ["O", 0.2439, 0.883, 0.6464], ["O", 0.5234, 0.7552, 0.7343], ["O", 0.9507, 0.6587, 0.3502], ["O", 0.8434, 0.2956, 0.7161], ["O", 0.723, 0.527, 0.6403], ["O", 0.5245, 0.8804, 0.5259], ["O", 0.7631, 0.155, 0.5317], ["O", 0.6986, 0.9234, 0.323], ["Zr", 0.6924, 0.3306, 0.7619], ["Zr", 0.9071, 0.535, 0.4119], ["Zr", 0.6892, 0.6892, 0.5921], ["O", 0.1143, 0.5489, 0.7329], ["Ti", 0.0282, 0.3502, 0.713], ["Ti", 0.6095, 0.6805, 0.771], ["O", 0.9646, 0.8643, 0.482], ["O", 0.8932, 0.6877, 0.5706], ["O", 0.0153, 0.6231, 0.6428], ["Zr", 0.9269, 0.7349, 0.7843], ["O", 0.547, 0.7632, 0.6187], ["O", 0.9662, 0.4771, 0.548], ["O", 0.6349, 0.6143, 0.5152], ["O", 0.8601, 0.5191, 0.7836], ["O", 0.8029, 0.0197, 0.7745], ["O", 0.2208, 0.2297, 0.8246], ["O", 0.8238, 0.3748, 0.3541], ["O", 0.2524, 0.6288, 0.8381], ["O", 0.7697, 0.6031, 0.4411], ["O", 0.7245, 0.3613, 0.4458], ["O", 0.5161, 0.0264, 0.6313], ["O", 0.0291, 0.9625, 0.8056], ["O", 0.9303, 0.0877, 0.4795], ["Zr", 0.9972, 0.1491, 0.8108], ["O", 0.7781, 0.1261, 0.4163], ["H", 0.4214, 0.8566, 0.1933], ["H", 0.8353, 0.3804, 0.3167], ["H", 0.3991, 0.1996, 0.4113], ["H", 0.0173, 0.9917, 0.2747], ["H", 0.8839, 0.218, 0.8869], ["H", 0.3641, 0.5703, 0.8265], ["H", 0.0273, 0.4586, 0.9189], ["H", 0.6912, 0.6017, 0.8557]]}, "structure_after_r2scan": {"lattice_angstrom": [[11.0, 0.0, 0.0], [-5.5, 9.526, 0.0], [0.0, 0.0, 25.419]], "sites_fractional": [["Mo", 0.1578, 0.6272, 0.0372], ["S", 0.8211, 0.29, 0.9774], ["S", 0.8241, 0.2928, 0.0994], ["Mo", 0.3247, 0.9607, 0.037], ["S", 0.9908, 0.6276, 0.9761], ["S", 0.9916, 0.6269, 0.0989], ["Mo", 0.1586, 0.1272, 0.0374], ["S", 0.8255, 0.7938, 0.9756], ["S", 0.8243, 0.7933, 0.0986], ["Mo", 0.3263, 0.4601, 0.0373], ["S", 0.9923, 0.1272, 0.976], ["S", 0.9912, 0.1261, 0.0988], ["Mo", 0.4918, 0.7931, 0.0369], ["S", 0.1593, 0.4597, 0.977], ["S", 0.1588, 0.4605, 0.0986], ["Mo", 0.4918, 0.2931, 0.0371], ["S", 0.1574, 0.9603, 0.9758], ["S", 0.1584, 0.9605, 0.0988], ["Mo", 0.6584, 0.6269, 0.0369], ["S", 0.3256, 0.2931, 0.9757], ["S", 0.3258, 0.2937, 0.0988], ["Mo", 0.8247, 0.9599, 0.0371], ["S", 0.4919, 0.6266, 0.9753], ["S", 0.4923, 0.627, 0.0985], ["Mo", 0.6567, 0.1249, 0.0382], ["S", 0.3247, 0.7942, 0.9754], ["S", 0.3251, 0.7938, 0.0982], ["Mo", 0.8248, 0.4598, 0.0375], ["S", 0.492, 0.1264, 0.9757], ["S", 0.4902, 0.1263, 0.099], ["Mo", 0.9915, 0.7938, 0.0376], ["S", 0.6588, 0.4598, 0.9755], ["S", 0.6581, 0.4603, 0.0985], ["Mo", 0.9907, 0.2925, 0.0378], ["S", 0.6581, 0.9602, 0.9757], ["S", 0.6579, 0.9582, 0.0989], ["O", 0.2858, 0.4001, 0.7022], ["O", 0.844, 0.1383, 0.8638], ["Ti", 0.9927, 0.8485, 0.3541], ["O", 0.3108, 0.7454, 0.4491], ["O", 0.2942, 0.6878, 0.6561], ["Ti", 0.6747, 0.0746, 0.8072], ["O", 0.0998, 0.9637, 0.5702], ["Ti", 0.96, 0.0041, 0.5357], ["O", 0.6182, 0.1478, 0.3193], ["O", 0.5003, 0.5309, 0.624], ["Zr", 0.4289, 0.6194, 0.6782], ["O", 0.7064, 0.2473, 0.8267], ["Zr", 0.6459, 0.2092, 0.3941], ["O", 0.7767, 0.8776, 0.5432], ["O", 0.3081, 0.8703, 0.7473], ["O", 0.5874, 0.28, 0.6884], ["O", 0.0629, 0.3624, 0.7964], ["O", 0.0474, 0.6879, 0.4703], ["Ti", 0.6702, 0.0255, 0.4887], ["O", 0.3114, 0.1405, 0.7563], ["Zr", 0.3281, 0.9361, 0.4134], ["O", 0.2644, 0.9798, 0.4845], ["O", 0.9891, 0.9134, 0.2887], ["O", 0.4294, 0.5514, 0.8165], ["O", 0.966, 0.4346, 0.8862], ["Ti", 0.7765, 0.7716, 0.4687], ["O", 0.4343, 0.5713, 0.4466], ["O", 0.5303, 0.929, 0.8381], ["Zr", 0.3231, 0.8452, 0.8258], ["Zr", 0.9427, 0.292, 0.5751], ["Zr", 0.873, 0.9841, 0.7017], ["O", 0.0158, 0.1491, 0.5853], ["Zr", 0.5279, 0.3629, 0.6221], ["O", 0.5452, 0.5466, 0.7292], ["O", 0.1048, 0.3723, 0.5177], ["Zr", 0.3738, 0.3702, 0.7725], ["O", 0.7323, 0.6837, 0.8331], ["O", 0.7923, 0.799, 0.7466], ["Zr", 0.3953, 0.0627, 0.6981], ["Ti", 0.1695, 0.7256, 0.6989], ["Zr", 0.143, 0.5825, 0.5042], ["O", 0.315, 0.3187, 0.5766], ["O", 0.7864, 0.0742, 0.6592], ["Ti", 0.4539, 0.7256, 0.474], ["Zr", 0.1835, 0.2319, 0.6394], ["Zr", 0.0496, 0.5389, 0.8205], ["O", 0.0375, 0.4613, 0.4347], ["O", 0.8484, 0.8497, 0.3964], ["O", 0.3847, 0.8758, 0.3478], ["O", 0.0297, 0.1863, 0.7295], ["O", 0.3386, 0.6085, 0.5309], ["Ti", 0.219, 0.0723, 0.818], ["O", 0.658, 0.8593, 0.45], ["Zr", 0.537, 0.9541, 0.2977], ["Zr", 0.028, 0.841, 0.6363], ["O", 0.656, 0.396, 0.5592], ["Ti", 0.8633, 0.529, 0.6049], ["O", 0.7996, 0.3204, 0.6234], ["O", 0.4355, 0.161, 0.3932], ["O", 0.4658, 0.3481, 0.4797], ["O", 0.0367, 0.7903, 0.7208], ["O", 0.3481, 0.1908, 0.6533], ["Zr", 0.3229, 0.4104, 0.5019], ["Zr", 0.025, 0.2644, 0.4328], ["O", 0.0922, 0.75, 0.8256], ["O", 0.3069, 0.0068, 0.8573], ["O", 0.5358, 0.0398, 0.4485], ["O", 0.07, 0.3555, 0.6455], ["Zr", 0.4073, 0.8444, 0.5984], ["O", 0.5934, 0.1036, 0.7425], ["O", 0.2116, 0.2952, 0.4417], ["O", 0.8359, 0.8341, 0.6457], ["Ti", 0.1213, 0.8495, 0.5161], ["O", 0.494, 0.9138, 0.2226], ["O", 0.5378, 0.3651, 0.7964], ["O", 0.159, 0.936, 0.3834], ["Ti", 0.6427, 0.4521, 0.492], ["O", 0.9725, 0.1361, 0.3679], ["O", 0.0696, 0.0309, 0.6715], ["O", 0.2144, 0.7677, 0.5549], ["Ti", 0.8024, 0.9912, 0.3832], ["Ti", 0.7018, 0.1751, 0.6695], ["O", 0.2477, 0.8966, 0.6514], ["O", 0.5201, 0.7638, 0.7379], ["O", 0.9506, 0.6689, 0.3536], ["O", 0.8522, 0.3117, 0.722], ["O", 0.7215, 0.5358, 0.6435], ["O", 0.5202, 0.8887, 0.5304], ["O", 0.7679, 0.1619, 0.535], ["O", 0.6896, 0.927, 0.328], ["Zr", 0.6908, 0.3449, 0.7655], ["Zr", 0.9083, 0.5441, 0.4149], ["Zr", 0.6879, 0.6993, 0.5957], ["O", 0.1168, 0.5612, 0.736], ["Ti", 0.0361, 0.3633, 0.7169], ["Ti", 0.6071, 0.6898, 0.7741], ["O", 0.9617, 0.8658, 0.487], ["O", 0.894, 0.6972, 0.5749], ["O", 0.0164, 0.6363, 0.6475], ["Zr", 0.9263, 0.7473, 0.7881], ["O", 0.5465, 0.7733, 0.6226], ["O", 0.9674, 0.4866, 0.5528], ["O", 0.6375, 0.6224, 0.5194], ["O", 0.8639, 0.5345, 0.786], ["O", 0.8013, 0.0306, 0.7744], ["O", 0.2183, 0.2383, 0.8302], ["O", 0.8254, 0.382, 0.3579], ["O", 0.254, 0.6441, 0.8414], ["O", 0.7697, 0.6108, 0.4442], ["O", 0.7269, 0.3698, 0.4494], ["O", 0.5197, 0.036, 0.6386], ["O", 0.0257, 0.9749, 0.8095], ["O", 0.9361, 0.0909, 0.4798], ["Zr", 0.9956, 0.1595, 0.8112], ["O", 0.7777, 0.1344, 0.4216], ["H", 0.4301, 0.8721, 0.1939], ["H", 0.8363, 0.3849, 0.3204], ["H", 0.4036, 0.21, 0.4164], ["H", 0.04, 0.0126, 0.2813], ["H", 0.8575, 0.2255, 0.8797], ["H", 0.364, 0.5822, 0.8301], ["H", 0.0367, 0.4403, 0.9108], ["H", 0.6883, 0.608, 0.8582]]}, "definitions": "The barrier for holes is the channel's valence edge less the insulator's, and that for electrons is the insulator's conduction edge less the channel's. By our own rule, the glass's valence edge passes over one filled level for every 20 anions, which in oxides usually puts it 0.2 to 0.7 eV under the highest, and with nitrogen can put it further. Its conduction edge passes over up to as many empty levels that are spread over fewer than ten atoms.", "run_times": ["r²SCAN and HSE06 on the channel in our DFT code, 2 runs (3 to 12 atoms): 8 to 30 s each on 16 vCPUs (AMD EPYC, Intel Xeon).", "melt, quench and vibrations of the glass with PET-MAD, 6 runs (105 atoms): 2,204 to 2,506 s each on 4 vCPUs (AMD EPYC).", "r²SCAN relaxation of the glass in our DFT code, 6 runs (105 atoms): 229 to 558 s each on 16 vCPUs (AMD EPYC).", "levels of the glass in our DFT code, once with HSE06 and twice with dielectric-dependent PBE0, 6 runs (105 atoms): 241 to 384 s each on 16 vCPUs (AMD EPYC).", "melt and quench of the film with PET-MAD, 16 runs (123 atoms): 2,010 to 2,421 s each on 4 vCPUs (AMD EPYC).", "relaxation of the sheet on the film with PET-MAD and D3, 16 runs (159 atoms): 351 to 677 s each on 4 vCPUs (AMD EPYC, Intel Xeon).", "r²SCAN+rVV10 relaxation of the stack in our DFT code, 16 runs (159 atoms): 66 to 162 s each on 16 vCPUs (AMD EPYC, Intel Xeon)."]}